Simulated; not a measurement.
{"formula": "C12H32O22Yb2", "space_group": "P-1", "property": "band gap", "method": {"name": "HSE06, without phonons or spin–orbit coupling", "program": "dft", "known_error": "We have no test on such magnets, and in our tests on 44 magnetic insulators of 3d metals HSE06 missed the measured gap by 0.7 eV on average."}, "notes": ["Spin–orbit coupling, which is left out, splits a partly filled f shell, and may change this gap markedly.", "Coordinates of k are in the reciprocal axes of the conventional cell.", "The remaining notes are on the crystal's structure and ground state.", "r²SCAN binds trivalent Yb too weakly, by about 0.6 eV for each Yb atom beyond its usual error, and divalent YbCl₂ by 0.4, in our tests against measurement. It also puts Yb's filled 4f levels too high, which narrows the gap of a compound of divalent Yb or closes it.", "r²SCAN+rVV10 can choose the wrong magnetic order, or give one to a crystal that really has none."], "caution": "The crystal's structure or ground state is in some doubt; see the notes after the results.", "structure": {"cell": {"a": 6.382, "b": 9.516, "c": 10.291, "alpha": 78.79, "beta": 89.67, "gamma": 69.85}, "sites": [["Yb", "2i", 0.1183, 0.375, 0.1801], ["H", "2i", 0.0254, 0.8354, 0.6269], ["H", "2i", 0.1034, 0.298, 0.6428], ["H", "2i", 0.0942, 0.8519, 0.1547], ["H", "2i", 0.1275, 0.2181, 0.4602], ["H", "2i", 0.2025, 0.0112, 0.6263], ["H", "2i", 0.2343, 0.9818, 0.9573], ["H", "2i", 0.2803, 0.5144, 0.5693], ["H", "2i", 0.3564, 0.1832, 0.6358], ["H", "2i", 0.344, 0.4558, 0.8929], ["H", "2i", 0.3219, 0.6835, 0.1646], ["H", "2i", 0.3548, 0.5737, 0.7652], ["H", "2i", 0.3044, 0.914, 0.4281], ["H", "2i", 0.3622, 0.8404, 0.6479], ["H", "2i", 0.3199, 0.6587, 0.4495], ["H", "2i", 0.3396, 0.9876, 0.2853], ["H", "2i", 0.4419, 0.9051, 0.0877], ["C", "2i", 0.0859, 0.7314, 0.0024], ["C", "2i", 0.2127, 0.7829, 0.0944], ["C", "2i", 0.2925, 0.4749, 0.3763], ["C", "2i", 0.3439, 0.8745, 0.0182], ["C", "2i", 0.3746, 0.5344, 0.4828], ["C", "2i", 0.4954, 0.2119, 0.0702], ["O", "2i", 0.0375, 0.8004, 0.8841], ["O", "2i", 0.025, 0.6162, 0.0448], ["O", "2i", 0.0823, 0.2189, 0.3678], ["O", "2i", 0.087, 0.5297, 0.3376], ["O", "2i", 0.1954, 0.2022, 0.6177], ["O", "2i", 0.2273, 0.9141, 0.5986], ["O", "2i", 0.2656, 0.5139, 0.8057], ["O", "2i", 0.3628, 0.8896, 0.3439], ["O", "2i", 0.4239, 0.3579, 0.0447], ["O", "2i", 0.4221, 0.3709, 0.3219], ["O", "2i", 0.4219, 0.1429, 0.1665]], "relaxed_in": "r²SCAN+rVV10", "starting_structure": "a measured one from the Crystallography Open Database"}, "values": {"band_gap_eV": 4.9, "gap_type": "direct", "valence_top_at": "zone-boundary point k = (0.5, 0, −0.5)", "conduction_bottom_at": "zone-boundary point k = (0.5, 0, −0.5)", "least_direct_gap_eV": 4.9, "band_gap_with_spin_orbit_eV": null}, "ground_state": {"method": "r²SCAN+rVV10", "program": "dft", "energy_above_hull_meV_per_atom": 57, "band_gap_eV": 0.99, "band_gap_with_spin_orbit_eV": 0.79, "magnetic_order": "ferromagnetic", "kind_of_order_is_decided_in_this_method": false}, "notes_on_the_results": {"notes": ["Both edges belong to the minority spin.", "HSE06 with spin–orbit coupling isn't set up here for magnets. The change that the coupling makes in r²SCAN+rVV10 would leave a gap of 4.69 eV, but what it does to this partly filled shell there needn't hold in HSE06.", "The remaining notes are on the crystal's structure and ground state.", "Its volume ends 6% smaller than in the measured structure from which it began. The calculation leaves out thermal and zero-point expansion.", "The magnetic order is undecided, since the lowest states are too close to rank with confidence."]}, "run_times": {"this_property": ["HSE06 single point with band energies (68 atoms, 18 k-points, bands at 8 k-points, spin-polarised): 48 min on 32 vCPUs (AMD EPYC)."]}}